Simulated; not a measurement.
{"formula": "LaAsS", "space_group": "Pnma", "property": "shifts of the vibrations at Γ with pressure", "method": {"name": "harmonic modes at Γ, from force constants by perturbation theory in r²SCAN, in cells with 2% less and more volume, with the shape and atoms relaxed", "program": "The DFT code, with our own scripts for the modes and their slopes", "known_error": "In our only test on a metal, Sb, the slope was nearly twice the measured one, while in 14 insulators without moments, half of 62 measured slopes, all under 10 cm⁻¹ per GPa, were met within 0.4."}, "notes": ["A Grüneisen parameter is −d ln ν/d ln V, and a slope is that times the frequency over the bulk modulus, both at zero pressure and 0 K.", "Under 50 cm⁻¹ neither a Grüneisen parameter nor a slope counts as a value, since a small error in the forces can change them much.", "In our tests, two codes' Grüneisen parameters differed by up to 0.15 for lines above 170 cm⁻¹, and mostly by up to 0.4 for those from 90 to 150, and none under 90 was compared. For a line near 90 cm⁻¹ that pressure softens fast, they were −5.9 and −4.4.", "In our tests on 20 non-magnetic metals in r²SCAN, 1.5 times the k-points along each axis changed the highest line's Grüneisen parameter by 3% or less in 18, and by 10 and 14% in the other two.", "The k-points can move a metal's low modes far: in our tests a denser mesh raised one by half in one metal, and made a large imaginary one real in another."], "caution": "Some of these results are doubtful; see the notes after them.", "values": {"highest_mode_slope_cm-1_per_GPa": 3.2, "highest_mode_gruneisen_parameter": 0.93, "least_gruneisen_parameter_of_modes_from_50_cm-1": 0.14, "modes": [{"frequency_cm-1": 45, "symmetry": "Au", "allowed_in": "neither Raman nor infrared", "gruneisen_parameter": null, "slope_cm-1_per_GPa": null, "kinetic_energy_and_motion": "As 58%, La 38%"}, {"frequency_cm-1": 46, "symmetry": "B3u", "allowed_in": "infrared", "gruneisen_parameter": null, "slope_cm-1_per_GPa": null, "kinetic_energy_and_motion": "As 57%, La 39%"}, {"frequency_cm-1": 47, "symmetry": "Ag", "allowed_in": "Raman", "gruneisen_parameter": null, "slope_cm-1_per_GPa": null, "kinetic_energy_and_motion": "La 80%, S 19%"}, {"frequency_cm-1": 48, "symmetry": "B3g", "allowed_in": "Raman", "gruneisen_parameter": null, "slope_cm-1_per_GPa": null, "kinetic_energy_and_motion": "La 81%, S 18%"}, {"frequency_cm-1": 75, "symmetry": "B2g", "allowed_in": "Raman", "gruneisen_parameter": 1.6, "slope_cm-1_per_GPa": 1.6, "kinetic_energy_and_motion": "La 89%"}, {"frequency_cm-1": 76, "symmetry": "B1g", "allowed_in": "Raman", "gruneisen_parameter": 1.2, "slope_cm-1_per_GPa": 1.2, "kinetic_energy_and_motion": "La 91%"}, {"frequency_cm-1": 80, "symmetry": "B1u", "allowed_in": "infrared", "gruneisen_parameter": 1.9, "slope_cm-1_per_GPa": 2.0, "kinetic_energy_and_motion": "As 56%, La 43%"}, {"frequency_cm-1": 81, "symmetry": "B2u", "allowed_in": "infrared", "gruneisen_parameter": 1.9, "slope_cm-1_per_GPa": 2.1, "kinetic_energy_and_motion": "As 70%, La 25%"}, {"frequency_cm-1": 84, "symmetry": "B1u", "allowed_in": "infrared", "gruneisen_parameter": 2.0, "slope_cm-1_per_GPa": 2.2, "kinetic_energy_and_motion": "As 63%, La 32%"}, {"frequency_cm-1": 89, "symmetry": "Au", "allowed_in": "neither Raman nor infrared", "gruneisen_parameter": 1.7, "slope_cm-1_per_GPa": 2.0, "kinetic_energy_and_motion": "La 53%, As 42%"}, {"frequency_cm-1": 92, "symmetry": "B3u", "allowed_in": "infrared", "gruneisen_parameter": 2.1, "slope_cm-1_per_GPa": 2.5, "kinetic_energy_and_motion": "La 53%, As 43%"}, {"frequency_cm-1": 95, "symmetry": "B2g", "allowed_in": "Raman", "gruneisen_parameter": 1.6, "slope_cm-1_per_GPa": 2.0, "kinetic_energy_and_motion": "La 80%, S 20%"}, {"frequency_cm-1": 136, "symmetry": "Ag", "allowed_in": "Raman", "gruneisen_parameter": 1.4, "slope_cm-1_per_GPa": 2.5, "kinetic_energy_and_motion": "As 97%"}, {"frequency_cm-1": 136, "symmetry": "B2g", "allowed_in": "Raman", "gruneisen_parameter": 1.4, "slope_cm-1_per_GPa": 2.5, "kinetic_energy_and_motion": "As 97%"}, {"frequency_cm-1": 139, "symmetry": "B3g", "allowed_in": "Raman", "gruneisen_parameter": 0.3, "slope_cm-1_per_GPa": 0.5, "kinetic_energy_and_motion": "As 100%; stretches As–As"}, {"frequency_cm-1": 139, "symmetry": "Ag", "allowed_in": "Raman", "gruneisen_parameter": 1.7, "slope_cm-1_per_GPa": 3.2, "kinetic_energy_and_motion": "La 97%"}, {"frequency_cm-1": 140, "symmetry": "B1g", "allowed_in": "Raman", "gruneisen_parameter": 0.4, "slope_cm-1_per_GPa": 0.7, "kinetic_energy_and_motion": "As 100%; stretches As–As"}, {"frequency_cm-1": 149, "symmetry": "B3u", "allowed_in": "infrared", "gruneisen_parameter": 2.3, "slope_cm-1_per_GPa": 4.5, "kinetic_energy_and_motion": "As 64%, La 35%"}, {"frequency_cm-1": 176, "symmetry": "B1u", "allowed_in": "infrared", "gruneisen_parameter": 1.64, "slope_cm-1_per_GPa": 3.8, "kinetic_energy_and_motion": "As 50%, La 49%"}, {"frequency_cm-1": 206, "symmetry": "Ag", "allowed_in": "Raman", "gruneisen_parameter": 0.9, "slope_cm-1_per_GPa": 2.5, "kinetic_energy_and_motion": "As 62%, S 31%"}, {"frequency_cm-1": 209, "symmetry": "B2g", "allowed_in": "Raman", "gruneisen_parameter": 0.14, "slope_cm-1_per_GPa": 0.4, "kinetic_energy_and_motion": "As 98%; stretches As–As"}, {"frequency_cm-1": 211, "symmetry": "B1u", "allowed_in": "infrared", "gruneisen_parameter": 2.27, "slope_cm-1_per_GPa": 6.3, "kinetic_energy_and_motion": "S 80%, La 20%"}, {"frequency_cm-1": 211, "symmetry": "B2u", "allowed_in": "infrared", "gruneisen_parameter": 2.13, "slope_cm-1_per_GPa": 6.0, "kinetic_energy_and_motion": "S 82%, La 18%"}, {"frequency_cm-1": 212, "symmetry": "B3g", "allowed_in": "Raman", "gruneisen_parameter": 2.13, "slope_cm-1_per_GPa": 6.0, "kinetic_energy_and_motion": "S 81%, La 18%"}, {"frequency_cm-1": 214, "symmetry": "Ag", "allowed_in": "Raman", "gruneisen_parameter": 1.5, "slope_cm-1_per_GPa": 4.3, "kinetic_energy_and_motion": "S 49%, As 37%"}, {"frequency_cm-1": 216, "symmetry": "B3u", "allowed_in": "infrared", "gruneisen_parameter": 1.34, "slope_cm-1_per_GPa": 3.8, "kinetic_energy_and_motion": "S 87%"}, {"frequency_cm-1": 224, "symmetry": "B1u", "allowed_in": "infrared", "gruneisen_parameter": 1.13, "slope_cm-1_per_GPa": 3.3, "kinetic_energy_and_motion": "S 99%"}, {"frequency_cm-1": 227, "symmetry": "Ag", "allowed_in": "Raman", "gruneisen_parameter": 1.1, "slope_cm-1_per_GPa": 3.3, "kinetic_energy_and_motion": "S 99%"}, {"frequency_cm-1": 233, "symmetry": "Au", "allowed_in": "neither Raman nor infrared", "gruneisen_parameter": 1.83, "slope_cm-1_per_GPa": 5.6, "kinetic_energy_and_motion": "S 91%"}, {"frequency_cm-1": 233, "symmetry": "B1g", "allowed_in": "Raman", "gruneisen_parameter": 1.83, "slope_cm-1_per_GPa": 5.6, "kinetic_energy_and_motion": "S 91%"}, {"frequency_cm-1": 236, "symmetry": "B3u", "allowed_in": "infrared", "gruneisen_parameter": 1.86, "slope_cm-1_per_GPa": 5.8, "kinetic_energy_and_motion": "S 91%"}, {"frequency_cm-1": 237, "symmetry": "B2g", "allowed_in": "Raman", "gruneisen_parameter": 1.84, "slope_cm-1_per_GPa": 5.8, "kinetic_energy_and_motion": "S 90%"}, {"frequency_cm-1": 262, "symmetry": "B2g", "allowed_in": "Raman", "gruneisen_parameter": 0.93, "slope_cm-1_per_GPa": 3.2, "kinetic_energy_and_motion": "S 80%, La 20%"}], "bulk_modulus_GPa": 76, "percent_change_of_axes_for_1_percent_of_volume": {"a": 0.37, "b": 0.28, "c": 0.34}}, "structure": {"cell": {"a": 17.784, "b": 3.975, "c": 4.083}, "sites": [["La", "4c", 0.1464, 0.25, 0.2305], ["As", "4c", 0.0025, 0.25, 0.6965], ["S", "4c", 0.3142, 0.25, 0.2335]], "relaxed_in": "r²SCAN", "starting_structure": "a calculated one from the Materials Project"}, "ground_state": {"method": "r²SCAN", "program": "dft", "energy_above_hull_meV_per_atom": 0, "magnetic_order": "none"}, "notes_on_the_results": {"notes": ["If it's really a metal, free electrons largely hide the infrared lines.", "A separate calculation of its harmonic spectrum, by frozen waves, found no imaginary mode at its own wavevectors.", "The remaining notes are on the crystal's structure and ground state.", "Learned potentials relaxed some other structures of this formula and put them higher, and DFT didn't calculate them, so one may still be lower.", "The ground state's bands, in r²SCAN, touch or overlap only slightly, and that functional can close a real gap."]}, "run_times": {"this_property": ["r²SCAN relaxation in a fixed cell, 6 runs (12 atoms, 160 k-points): from 14 s (3 steps) to 19 s (4 steps) on 16 vCPUs (AMD EPYC), summing to 1.7 min.", "r²SCAN DFPT Γ-point phonons with their ground state, 3 runs (12 atoms, 288 k-points): 16 to 18 min each on 16 vCPUs (AMD EPYC), summing to 51 min.", "Together these used 14 vCPU-hours."]}}